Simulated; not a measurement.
{"formula": "TiNbMo2", "space_group": "P4/mmm", "property": "plasma frequency and Fermi velocity", "method": {"name": "r²SCAN", "program": "The DFT code and BoltzTraP2 26.3.1", "known_error": "In our tests on 28 metals, its plasma frequencies missed the measured ones by 13% in the median and were mostly too high, most of all in the magnets Fe and FeSn, at 1.7 and 2.6 times the measured."}, "notes": ["BoltzTraP2 interpolated the bands from 294 irreducible k-points. The sums over the Fermi surface are at 300 K, without spin–orbit coupling. The plasma frequency is Drude's, unscreened. All electrons are taken to have one mean free path λ, which isn't calculated. Correlations that make electrons heavier are left out."], "values": {"plasma_frequency_eV": 7.84, "rms_fermi_velocity_1e5_m_per_s": 5.29, "resistivity_times_mean_free_path_1e-16_ohm_m2": 4.88, "lowest_plasma_frequency_eV": 7.72, "highest_plasma_frequency_eV": 8.07, "resistivity_times_mean_free_path_along_best_axis_1e-16_ohm_m2": 4.65, "resistivity_times_mean_free_path_along_worst_axis_1e-16_ohm_m2": 5.01}, "structure": {"cell": {"a": 4.507, "c": 3.188}, "sites": [["Ti", "1a", 0, 0, 0], ["Nb", "1c", 0.5, 0.5, 0], ["Mo", "2e", 0, 0.5, 0.5]], "relaxed_in": "r²SCAN", "starting_structure": "a calculated one from the Alexandria database"}, "ground_state": {"method": "r²SCAN", "program": "dft", "energy_above_hull_meV_per_atom": 56, "magnetic_order": "none"}, "notes_on_the_results": {"notes": ["The plasma frequency is 7.72 eV in the ab plane and 8.07 along c, with a root mean square of 7.84. On their own k-mesh, these sums have 1.36 states per eV and atom at the Fermi level.", "The resistivity times λ is 5.01 × 10⁻¹⁶ Ω m² in the ab plane and 4.65 along c, with a harmonic mean of 4.88."]}, "run_times": {"this_property": ["r²SCAN single point with band energies, 3 runs (4 atoms, 648 k-points): from 11 s (bands at 117 k-points) to 16 s (bands at 320 k-points) on 4 vCPUs (Intel Xeon), summing to 40 s.", "BoltzTraP2, band interpolation and Boltzmann transport, 2 runs (4 atoms, 5 bands): 10 s (117 irreducible k-points) and 15 s (294 irreducible k-points) on 4 vCPUs (AMD EPYC).", "Together these used 4.3 vCPU-minutes."]}}